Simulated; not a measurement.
{"formula": "Cu2MnGeSe4", "space_group": "Pmn2_1", "property": "lattice thermal conductivity", "of": {"temperature_K": 600}, "method": {"name": "the phonons' Boltzmann equation with three-phonon, four-phonon and isotope scattering but none by spins, and wave-like tunnelling between branches, on forces from r²SCAN", "program": "The DFT code, phono3py 4.13 and FourPhonon 1.3, with our own scripts for the force constants", "known_error": "In our tests near 300 K, some in PBEsol, crystals that were too anharmonic for this method or had imaginary modes came out at 0.3 to 4 times the measured value."}, "notes": ["The crystal is taken as perfectly ordered, and any mixing of its elements on one kind of site, as in a solid solution, would usually lower the conductivity, and greatly if their masses differ widely.", "An element's sites are numbered in the order in which the structure lists them.", "Wavevectors q are in the reciprocal axes of the conventional cell.", "The remaining notes are on the crystal's structure and ground state.", "r²SCAN can choose the wrong magnetic order, or give one to a crystal that really has none."], "caution": "Some of these results are doubtful; see the notes after them.", "values": {"conductivity_W_per_m_K": null}, "structure": {"cell": {"a": 7.981, "b": 6.835, "c": 6.551}, "sites": [["Cu", "4b", 0.2489, 0.173, 0], ["Mn", "2a", 0, 0.3419, 0.4932], ["Ge", "2a", 0, 0.671, 0.9933], ["Se", "2a", 0, 0.3377, 0.881], ["Se", "2a", 0, 0.6884, 0.3602], ["Se", "4b", 0.241, 0.8423, 0.8661]], "relaxed_in": "r²SCAN", "starting_structure": "a calculated one from the Open Quantum Materials Database"}, "ground_state": {"method": "r²SCAN", "program": "dft", "energy_above_hull_meV_per_atom": 12, "magnetic_order": "antiferromagnetic"}, "notes_on_the_results": {"notes": ["The conductivity isn't settled, since in displacements as large as thermal motion's at 600 K the cubic forces are 32.3% of the harmonic ones, and we trust force constants of the lattice at rest only up to 30%. Its phonons' widths are on average 6.7% of their frequencies. The fitted force constants give no imaginary phonon.", "The solution itself came to 1.73 W/(m K), as a mean over directions. That and the figures below may be far off, and count as no values. In our tests, crystals that were too anharmonic mostly came out at 0.4 to 0.9 times their measured conductivities, but CuI at 4 times. The force constants were fitted to the forces in 46 randomly displaced supercells, without the long-range forces of Born charges, which couldn't be calculated.", "By direction, the solution came to 1.79 W/(m K) along a, 1.52 along b and 1.86 along c.", "The forces are those of the antiferromagnetic state that was calculated, at 0 K. Its spins then have less symmetry than the crystal, so the fit averages the force constants over their domains, and misses the harmonic forces by 0.9%. Heat that the spins carry is left out, and so is their scattering of phonons. That scattering would lower the lattice's part, above all where the spins are disordered. In our test at 300 K, MnF₂, MnO and MnTe, and NiO and Fe₂O₃ with a U, came out at 0.7 to 1.4 times their measured conductivities, but Cr₂O₃ at 3.4 times.", "The heat capacity is 1.83 MJ/(m³ K). In displacements as large as classical thermal motion's, the cubic forces are 32% of the harmonic ones. The strongest bonds set that figure, which says little of a loosely held atom. Over all the modes, most of which carry little heat, the phonons' widths are on average 6.7% of their frequencies, and would be 3.9% without four-phonon scattering. Four-phonon collisions make 23% of the scattering of those that carry the heat.", "Half of the heat is carried by phonons below 29 cm⁻¹, and nine tenths below 77, in a spectrum that reaches 276 and whose widest gap runs from 225 to 252. Half is carried by free paths of over 57 nm, in modes that hold 0.35% of the heat capacity. Half is carried by phonons that are faster than 1.9 km/s, and half by those that live longer than 21 ps. These medians follow whichever modes still carry the heat, so more scattering can raise them.", "By frequency, in steps of 20 cm⁻¹ from zero, the shares of the heat are 21, 53, 12, 5, 3 and 4%, with 2% above 120. By branch, counted from the lowest at each wavevector, the first 6 carry 29, 30, 23, 1, 1 and 1%, and the other 42 together 14%.", "These are the 8 modes with the largest shares of the heat on this mesh of 441 wavevectors, each with its number of equivalent wavevectors, its frequency, speed and lifetime, and their joint share: branch 3 at q = (1/7, 0, 0), ×2, 26 cm⁻¹, 4.2 km/s, 42 ps, 4.3%; branch 3 at q = (0, 0, 1/9), ×2, 26 cm⁻¹, 4.6 km/s, 37 ps, 4.3%; branch 3 at q = (0, 1/7, 0), ×2, 29 cm⁻¹, 4.1 km/s, 26 ps, 3.2%; branch 3 at q = (0, 1/7, 1/9), ×4, 37 cm⁻¹, 4.0 km/s, 18 ps, 3.2%; branch 2 at q = (0, 0, 1/9), ×2, 11 cm⁻¹, 1.9 km/s, 140 ps, 2.8%; branch 3 at q = (1/7, 0, 1/9), ×4, 34 cm⁻¹, 4.0 km/s, 17 ps, 2.7%; branch 2 at q = (1/7, 1/7, 1/9), ×8, 24 cm⁻¹, 2.2 km/s, 29 ps, 2.6%; branch 2 at q = (1/7, 0, 1/9), ×4, 20 cm⁻¹, 2.3 km/s, 48 ps, 2.6%. The modes nearest Γ also stand for the longer waves that the mesh misses, so their shares, and those of the lowest frequencies, depend on the mesh. The four-phonon rates are sampled at random, so the lifetime and share of a mode that is scattered mostly that way can be far off.", "It would be 28% higher without four-phonon scattering, the same with one isotope of each element, and 1% lower by relaxation times, which treat every collision as resisting the flow. Tunnelling between modes gives 10% of it, or 0.18 W/(m K), which is left out of the shares of the heat above. Our own correction for the longest sound waves, which phono3py's mesh samples poorly, gives 17% of the conductivity. In grains of 100 nm, whose walls scatter every phonon, it is 1.14 W/(m K), or 66% as much. That includes 0.18 W/(m K) of tunnelling, which was calculated again with the walls' scattering added to the modes' widths. Of the heat in those grains, tunnelling aside, half is carried below 36 cm⁻¹ and nine tenths below 97, and the lowest three branches carry 72%. With tunnelling, the conductivity within such a grain is 1.20 W/(m K) along a, 1.01 along b and 1.20 along c. Tunnelling isn't calculated again for the mean values without four-phonon scattering and with one isotope of each element, but is held at 0.18 W/(m K).", "By the fitted force constants, the lowest optical mode at Γ is 42 cm⁻¹, moving the atoms mostly along a, with 53% of its kinetic energy on Cu and 47% on Se (24% on Se1 and 20% on Se2); and the lowest mode of the waves that double the cell, at q = (0, 0, 1/2), is 38 cm⁻¹, moving the atoms mostly along a, with 51% of its kinetic energy on Se (18% on Se1 and 18% on Se3) and 36% on Cu. Under 40 cm⁻¹ the fit can be off by tens of cm⁻¹, and can hide a weak instability. A mode can be low because its atoms are heavy, so these shares needn't show which atom is held most loosely.", "At 600 K its phonons are strongly damped. Heat then also shifts their frequencies, which is left out, and can change the value by a third or more.", "A separate calculation of its harmonic spectrum, by frozen waves, found no imaginary mode at its own wavevectors.", "The remaining notes are on the crystal's structure and ground state.", "Without a U, the gap in r²SCAN of a compound with moments on an open d shell can be several times too narrow."]}, "run_times": {"this_property": ["Drawing of randomly displaced supercells: 2 s on 4 vCPUs (AMD EPYC).", "r²SCAN single point, 50 runs (spin-polarised): from 69 s (96 atoms, 4 k-points) to 5.3 min (160 atoms, 2×2×2 k-mesh) on 16 vCPUs (AMD EPYC), summing to 1.7 h.", "PBEsol+U single point, 2 runs (32 atoms, 16 k-points, spin-polarised): 59 to 60 s each on 4 vCPUs (AMD EPYC).", "PBEsol+U single point, 2 runs (32 atoms, spin-polarised): 99 s (64 k-points) and 3.0 min (54 k-points) on 16 vCPUs.", "PBEsol+U search for the lowest filling of the orbitals (32 atoms, 9 k-points, spin-polarised, light settings): 68 s on 4 vCPUs (AMD EPYC).", "PBEsol+U relaxation (32 atoms, 32 k-points, spin-polarised, 5 steps): 63 s on 16 vCPUs (AMD EPYC).", "PBEsol+U single point with band energies, 4 runs (32 atoms, 54 k-points, spin-polarised): from 44 s (bands at 1 k-point) to 2.6 min (bands at 88 k-points) on 16 vCPUs (AMD EPYC), summing to 5.5 min.", "phono3py and FourPhonon, phonon Boltzmann transport with three-phonon scattering and randomly sampled four-phonon processes, after a fit of force constants to given forces (16 atoms, 441 three-phonon q-points): 2.8 min on 16 vCPUs (Intel Xeon).", "Together these used 31 vCPU-hours."]}}